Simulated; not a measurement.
{"formula": "VWB2", "space_group": "Amm2", "property": "optical response and colour of a metal", "method": {"name": "r²SCAN", "program": "dft", "known_error": "In our tests on 21 metals, its reflectance near 633 nm missed the measured one by 4 percentage points in the median, but by 19 to 28 in copper, TiN and AuAl₂, and in an earlier test by 38 in VN."}, "notes": ["The spectrum is that of independent particles, without local fields or spin–orbit coupling. The free electrons' damping isn't calculated, but taken as 0.1 eV. The transitions between bands are smeared by 0.1 eV, and their lifetimes, which would smooth peaks and dips, are left out.", "A reflectance is a flat surface's at normal incidence, and the colour is that of its mirror reflection in daylight. They and ε are means over polarisations. The film is free-standing and has that mean ε, and the sunlight is AM1.5G. The sphere is far smaller than the wavelength, and a value for a range is a mean over photon energy.", "The lowest plasmon is taken as the first energy at which ε₁ rises through zero with an ε₂ under 2, or under 5 if that zero is sharp."], "values": {"unscreened_plasma_energy_of_free_electrons_eV": 5.75, "least_unscreened_plasma_energy_over_polarisations_eV": 4.99, "polarisation_of_plasmon_and_onset": "along c", "lowest_plasmon_eV": null, "interband_onset_eV": null, "reflectance_percent": {"450 nm": 49, "550 nm": 53, "633 nm": 55, "650 nm": 55}, "permittivity_at_633_nm": {"ε1": -0.63, "ε2": 21}, "interband_ε2": {"0.5 eV": 52, "0.75 eV": 40, "1 eV": 30, "1.25 eV": 29, "1.5 eV": 25, "2 eV": 20, "3 eV": 13, "5 eV": 12}, "plasmonic_quality_−ε1/ε2_at_633_nm": 0.03, "colour_CIELAB": {"L*": 78, "a*": -1, "b*": 4, "C*": 4}, "sunlight_absorbed_by_an_opaque_piece_percent": 40, "daylight_through_a_10_nm_film_percent": 23, "width_of_hyperbolic_range_eV": 0.0, "absorption_of_a_small_sphere_in_water_um2_per_um3": {"400 to 700 nm": 15, "700 to 1350 nm": 5.1}, "mean_interband_ε2_from_800_to_2500_nm": 34}, "structure": {"cell": {"a": 3.026, "b": 3.106, "c": 8.222}, "sites": [["V", "2a", 0, 0, 0], ["W", "2b", 0.5, 0, 0.292], ["B", "2a", 0, 0, 0.7026], ["B", "2b", 0.5, 0, 0.5786]], "relaxed_in": "r²SCAN", "starting_structure": "a guess, made by putting other elements into another crystal's structure, and relaxing or resizing it with learned potentials"}, "ground_state": {"method": "r²SCAN", "program": "dft", "energy_above_hull_meV_per_atom": 0, "magnetic_order": "none"}, "notes_on_the_results": {"notes": ["The free electrons' plasma energy is 5.75 eV (5.9 along a, 5.0 along b and 6.2 along c). The plasmon is given for light polarised along c, where the crystal conducts best. That polarisation's ε₁ first rises through zero at 1.72 eV, but with an ε₂ of 14 that is too damped to count as a plasmon. That polarisation has no plasmon up to 24 eV.", "Up to 8 eV, the mean ε₂ of the transitions between bands has a local peak of 15 at 4.2 eV. For light polarised along c, the ε₂ of the transitions between bands is already over 1 at 0.3 eV, the lowest energy that is looked at, so no onset is given.", "At 633 nm, by axis, ε is −4.6 + 21i along a, −1.6 + 24i along b and 4.3 + 17i along c. Depending on the polarisation, it reflects 59% along a, 58% along b and 47% along c, a contrast of 12 points.", "The absorption of a small sphere of it in water has no strong, clear peak between 0.5 and 5 eV, but rises to 40 μm² per μm³ by 5 eV. The sphere's plasmon needs ε₁ near −3.5 and a small ε₂.", "From 1.53 eV to 3.53 eV, ε₁ is negative for one polarisation and positive for another, and that is the widest of several such stretches. But to count as hyperbolic it has to be larger in size than ε₂ in both, and no such range is 0.05 eV wide. Within that stretch it comes nearest at 2.32 eV, where ε is −5.1 + 15i along a, 1.3 + 20i along b and 6.4 + 19i along c."]}, "run_times": {"this_property": ["r²SCAN single point with independent-particle optics (4 atoms, 1,512 k-points, 25 empty bands): 8.6 min on 4 vCPUs (AMD EPYC)."]}}